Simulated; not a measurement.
{"formula": "Y4Rh9Ge5", "space_group": "R-3m", "property": "surface energy and work function", "of": {"face": "(1 0 -1 1)", "terminations": ["half a plane of Y, with Rh at 0.24 Å, Y at 0.48 Å and Rh at 0.75 Å beneath it as cut", "half a plane of Y, with Rh at 0.27 Å, Y at 0.46 Å and Ge at 1.08 Å beneath it as cut"]}, "method": {"name": "r²SCAN on a slab", "program": "dft", "known_error": "In our r²SCAN tests, work functions were 0.2 eV too low on average and up to 0.7 (37 faces of 16 crystals), and five elements' mean surface energies within 21% of measurement; compounds' are untested."}, "notes": ["The surface stress is rough: in our test on one face of a metal, it went from 0.8 to 1.9 N/m with the mesh and the thickness.", "The cut leaves half of one plane on each side, and a face that ends in a whole plane can have very different values.", "The cut breaks 24.8 Y–Rh (3.07 to 3.45 Å), 12.4 Y–Ge (3.20 to 3.26 Å), 9.3 Rh–Rh (2.75 to 2.77 Å), 6.2 Rh–Ge (2.46 to 2.50 Å) and 4.7 Y–Y (3.37 to 3.48 Å) bonds per nm², for the two new faces together.", "The slab's two sides differ, so its energy and stress are their means, and any pair of numbers is in the order of the terminations.", "The slab is bare and stoichiometric. A learned potential (PET-OMat) chose its cut and starting positions, from which r²SCAN relaxed it, with its middle held. A reconstruction may have been missed, and no other thickness was tried."], "structure": {"cell": {"a": 5.537, "c": 34.576}, "sites": [["Y", "6c", 0, 0, 0.3522], ["Y", "6c", 0, 0, 0.4497], ["Rh", "9d", 0.5, 0, 0.5], ["Rh", "18h", 0.1655, 0.8345, 0.7236], ["Ge", "3a", 0, 0, 0], ["Ge", "6c", 0, 0, 0.1112], ["Ge", "6c", 0, 0, 0.222]], "relaxed_in": "r²SCAN", "starting_structure": "a calculated one from the Materials Cloud three-dimensional crystals database, as copied in the data set Massive Atomic Diversity", "slab": {"atoms": 108, "thickness_A": 14.2, "surface_cell": {"a": 11.07, "b": 11.96, "gamma": 103.4}}}, "values": {"mean_surface_energy_J_per_m2": 1.8, "work_function_eV": [3.43, 3.56], "mean_tensile_surface_stress_averaged_over_directions_N_per_m": 1.3, "outer_atoms_move_out_from_slab_middle_A": [{"Y": -0.42}, {"Y": -0.46}]}, "ground_state": {"method": "r²SCAN", "program": "dft", "energy_above_hull_meV_per_atom": 13, "magnetic_order": "none"}, "notes_on_the_results": {"notes": ["Another cut of this face gives 1.82 J/m², as the mean of its two sides.", "Another cut of this face gives 1.81 J/m²."]}, "run_times": {"this_property": ["The learned potential PET-OMat, first guess at the structure, which DFT may not use (18 atoms): 8 s on 4 vCPUs (AMD EPYC).", "The learned potential PET-OMat, screening and relaxations of candidate slabs, 5 runs: from 74 s (at most 112 atoms, 1 face) to 7.8 min (at most 112 atoms, 13 faces) on 16 vCPUs (AMD EPYC), summing to 19 min.", "r²SCAN relaxation in a fixed cell, 7 runs (cell with vacuum): from 15 s (18 atoms, 49 k-points, 4 steps) to 15 min (108 atoms, 16 k-points, 10 steps) on 16 vCPUs (AMD EPYC), summing to 39 min.", "r²SCAN single point, 13 runs: from 13 s (18 atoms, 100 k-points, cell with vacuum) to 8.1 min (108 atoms, 25 k-points, cell with vacuum) on 16 vCPUs (AMD EPYC), summing to 39 min.", "Together these used 26 vCPU-hours.", "These runs were for 7 cuts of its faces together."]}}